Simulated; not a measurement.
{"formula": "In3AsSe3", "space_group": "Cm", "property": "relaxed structure and formation energy", "method": {"name": "r²SCAN+rVV10", "program": "dft", "known_error": "On compounds with a large volume per atom in our tests, it missed measured formation enthalpies by 0.06 eV per atom and volumes by 1.7% on average. Its competing phases and elements may have used any of our builds. Put on one zero, their energies agreed within 0.13 meV per atom in nine of ten, but about one magnetic run in fifty ended in another state."}, "notes": ["A learned potential took the relaxation's first steps, and DFT finished it. No distortion of lower symmetry was looked for, except any that an order of spins or orbitals brings, so the crystal may be unstable against one.", "The hull is built from a list of measured and predicted phases of these elements, in the same method. Most of those were relaxed by a learned potential and then loosely by DFT, which in a few left the potential's cell as it was.", "A label such as In1 counts that element's sites, in the structure's order.", "The formation energy is relative to fcc In, grey As and trigonal Se.", "The relaxed crystal is itself among the listed phases, one from the Materials Project."], "caution": "Some of these results are doubtful; see the notes after them.", "values": {"formation_energy_eV_per_atom": -0.567, "energy_above_hull_meV_per_atom": 18, "cohesive_energy_eV_per_atom": 3.3, "band_gap_eV": 0.44, "gap_is_direct": false, "least_direct_gap_eV": 0.47, "density_g_per_cm3": 5.33, "volume_Å3_per_atom": 29.18, "magnetic_order": "none", "dimensions_of_bonding": 3, "is_polar": true, "nearest_neighbours_Å": {"In–Se": 2.52, "In–As": 2.6}, "neighbours": {"In1": "2 Se at 2.53 and 2.66 Å and 2 As at 2.62 Å [InSe₂As₂ tetrahedron, angles 103 to 116°]", "In2 and In3": "3 Se at 2.52 to 2.67 Å and 1 As at 2.60 to 2.63 Å [InSe₃As, with angles of 102 to 120°]", "As": "4 In (1 at 2.60, 2 at 2.62 and 1 at 2.63 Å)", "Se1": "2 In at 2.52 and 2.53 Å (99° apart)", "Se2 and Se3": "3 In at 2.61 to 2.67 Å"}, "shortest_distances_of_other_pairs_Å": {"In–In": 3.85}, "lowest_mixture_of_other_formulas": [{"formula": "In2Se3", "space_group": "I4_1/amd", "share_of_atoms": 0.714, "formation_energy_eV_per_atom": -0.674, "structure_is_by_analogy": true}, {"formula": "InAs", "space_group": "F-43m", "share_of_atoms": 0.286, "formation_energy_eV_per_atom": -0.36, "structure_is_from": "the Materials Project"}], "energy_above_that_mixture_meV_per_atom": 18}, "structure": {"cell": {"a": 13.842, "b": 4.151, "c": 7.222, "beta": 100.05}, "sites": [["In", "2a", 0, 0, 0], ["In", "2a", 0.2285, 0, 0.7639], ["In", "2a", 0.488, 0, 0.4961], ["As", "2a", 0.4215, 0, 0.8107], ["Se", "2a", 0.1847, 0, 0.0887], ["Se", "2a", 0.6791, 0, 0.5337], ["Se", "2a", 0.9121, 0, 0.2988]], "relaxed_in": "r²SCAN+rVV10", "before_relaxation": {"source": "a calculated one from the Materials Project", "space_group": "Cm", "cell": {"a": 14.223, "b": 4.233, "c": 7.422, "beta": 98.78}, "sites": [["In", "2a", 0, 0, 0], ["In", "2a", 0.2318, 0, 0.7648], ["In", "2a", 0.4949, 0, 0.5067], ["As", "2a", 0.423, 0, 0.8157], ["Se", "2a", 0.1815, 0, 0.0805], ["Se", "2a", 0.6834, 0, 0.5428], ["Se", "2a", 0.9239, 0, 0.3118]]}}, "notes_on_the_results": {"notes": ["With a gap as narrow as this crystal's, r²SCAN+rVV10 can put the wrong valley lowest, as it does in Ge.", "Through its 2 As and 2 Se, In1 shares corners with 9 In (In–Se/As–In 99 to 113°). Through its 1 As and 3 Se, In2 shares corners with 8 In (In–Se/As–In 99 to 113°). Through its 1 As and 3 Se, In3 shares corners with 9 In (In–Se/As–In 102 to 113°).", "Another structure of this formula, one from the Materials Project in space group Pmn2_1, is level with the crystal, and has nearly the same volume.", "No moments survive from a start with parallel spins.", "The band gap is indirect, from a point near k = (0.7, 0, −0.14) to Γ. The least direct gap lies at Γ. Here k is in the reciprocal axes of the conventional cell.", "In r²SCAN+rVV10, a gap as narrow as this crystal's is often half the real one, or less."]}, "run_times": {"relaxation_and_ground_state": ["The learned potential PET-MAD, first guess at the structure, which DFT may not use (7 atoms): 9 s on 4 vCPUs (Intel Xeon).", "r²SCAN+rVV10 single point, 2 runs (7 atoms): 9 s (200 k-points) and 20 s (48 k-points, spin-polarised) on 4 vCPUs.", "r²SCAN+rVV10 relaxation (7 atoms, 96 k-points, 6 steps): 19 s on 4 vCPUs (AMD EPYC 9R45).", "r²SCAN+rVV10 single point with band energies, 2 runs (7 atoms, 120 k-points): 16 s (bands at 16 k-points) and 2.1 min (bands at 194 k-points) on 4 vCPUs.", "Together these used 13 vCPU-minutes."]}}